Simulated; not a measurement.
{"formula": "LaRhSn2", "space_group": "Cmcm", "property": "orbital make-up of the electronic states", "method": {"name": "r²SCAN, with Löwdin's projections of the states", "program": "our DFT code", "known_error": "In our tests on 61 crystals, our DFT code and VASP agreed within 0.05 eV on a centre and 1 point on a share nine times in ten, but another choice of orbitals often changes a share by 10 to 60% of itself, and typically moves a centre by 0.1 eV, or by 0.3 for an early metal's d and 0.7 for a metal's p."}, "notes": ["Our DFT code projects the states on free atoms' orbitals, made orthogonal by Löwdin's method, and our own script averages over energy, so counts and shares are approximate.", "A shell's centre is the mean energy of the middle 80% of its filled states, over all its element's atoms, and its marks are the means around their 10% and 90% points. Its count includes its share of the bonds, so a formally empty shell has one too.", "Energies are from the Fermi level, and states are counted down to −12 eV, or −17 for La 5d, Sn 5s and Sn 5p. A shell may have gaps between its marks, so its centre is a mean and needn't be a level. Weight in a distant band can pull a mark far out, and the centre too.", "Densities of states are of both spins, and are converged to about 5%, except beside narrow peaks and in dips. Those at the Fermi level are averaged over about 0.1 eV, so beside a steep edge they take in its tail.", "The rest of the states lies in shells that aren't named, such as most elements' outer s, or in no orbital, as between the atoms. Most metals' empty p shells aren't projected on, so their neighbours' counts and shares take in part of that weight.", "The d shell of La is wide enough to take in part of the neighbours' states, so its weight in the filled states and at the Fermi level can be too high.", "The f shell of La is empty in the free atom, so its count is mixed in from other states, and its weight in the filled states and at the Fermi level depends much on the projection.", "These states are calculated without spin–orbit coupling, which would split Sn 5p.", "The remaining notes are on the crystal's structure and ground state.", "A crystal with this formula and space group has been made, but this one began from another, predicted structure, and needn't have the same arrangement of atoms."], "caution": "The crystal's structure or ground state is in some doubt; see the notes after the results.", "values": {"filled_shells": {"La 5d": {"electrons_per_atom": 2.2, "centre_eV": -2.47, "lower_mark_eV": -7.0, "upper_mark_eV": -0.4}, "La 4f": {"electrons_per_atom": 0.2, "centre_eV": -1.79, "lower_mark_eV": -4.6, "upper_mark_eV": -0.3}, "Rh 4d": {"electrons_per_atom": 8.4, "centre_eV": -2.5, "lower_mark_eV": -4.1, "upper_mark_eV": -1.1}, "Sn 5s": {"electrons_per_atom": 1.4, "centre_eV": -7.62, "lower_mark_eV": -9.5, "upper_mark_eV": -3.1}, "Sn 5p": {"electrons_per_atom": 2.6, "centre_eV": -2.93, "lower_mark_eV": -6.1, "upper_mark_eV": -0.8}}, "states_at_the_fermi_level_per_eV_per_atom": 0.35, "mean_states_per_eV_per_atom_in_ranges_from_the_fermi_level": {"−1.5 to 0 eV": 0.62, "−0.3 to 0 eV": 0.39, "0 to 0.3 eV": 0.35, "0 to 1.5 eV": 0.61}, "shares_at_the_fermi_level_percent": {"Sn 5p": 30, "La 5d": 29, "Rh 4d": 24, "Sn 5s": 6, "La 4f": 5, "the rest": 5}, "states_at_the_fermi_level_per_eV_per_atom_of_its_element": {"La 5d": 0.4, "La 4f": 0.069, "Rh 4d": 0.34, "Sn 5s": 0.045, "Sn 5p": 0.21}}, "structure": {"cell": {"a": 4.463, "b": 11.528, "c": 7.403}, "sites": [["La", "4c", 0, 0.0658, 0.25], ["Rh", "4c", 0, 0.801, 0.25], ["Sn", "8f", 0, 0.3485, 0.0447]], "relaxed_in": "r²SCAN", "starting_structure": "a calculated one from the Alexandria database"}, "ground_state": {"method": "r²SCAN", "program": "our DFT code", "energy_above_hull_meV_per_atom": 26, "magnetic_order": "none"}, "notes_on_the_results": {"notes": ["Within 1.5 eV of the Fermi level the density of states, per eV and atom and averaged over about 0.1 eV, is highest (1.14) at +1.45 eV. Within 1.5 eV of the Fermi level it is lowest (0.35) at the Fermi level.", "The remaining notes are on the crystal's structure and ground state.", "The crystal lies 26 meV per atom above another structure of this formula, one from the Materials Project in space group Cmcm too but with its atoms arranged differently."]}, "run_times": {"this_property": ["Our DFT code, r²SCAN single point with density of states (8 atoms, 405 k-points, 2,304-point k-mesh for the density of states): 46 s on 16 vCPUs (Intel Xeon)."]}}